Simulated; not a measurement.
{"formula": "CdS", "space_group": "P6_3mc", "property": "point defect", "of": {"defect": "Co on Cd's site", "site": ["Cd", "2b", "1/3", "2/3", 0.1665]}, "method": {"name": "HSE06 supercell at one k-point, with the atoms held where r²SCAN+rVV10 left them after a search in PBEsol, and corrected for its size", "program": "VASP 6.6.1, with our DFT code for the band gap and the permittivities, and pydefect 0.10.1 for the correction", "known_error": "Twelve levels of V to Ni in five semiconductors, none an oxide or halide, lay 0.2 eV too near the valence band on average and up to 0.75."}, "notes": ["Charges from +3 to −1 were calculated, in a supercell of 84 atoms whose images lie 11.0 Å apart. There, at one mean-value k-point, away from Γ, VASP relaxed 27 defect structures with PBEsol, and then, with r²SCAN+rVV10, the best at each charge that the defect held. A relaxation stops, often at its first step in the second functional, once it is predicted to gain under 4 meV more in the first or 8 meV in the second, and that gain is counted. One that runs out of steps may have up to 50 meV left. The size correction (after Kumagai and Oba) uses a static permittivity of 8.8 to 8.9 by axis. Of three sites it is on the one that is lowest at a charge of +1, by 0.01 and 0.02 eV in PBEsol. Its other charges were started only there, and on another site its levels may differ.", "VASP then ran HSE06 on four of the defect's structures and on the perfect cell, with the atoms held. Those are the states that were stable in r²SCAN or might become so, with any other spin that lay lowest in PBEsol but that neither of the two could hold, and the hybrid hasn't tested any other charge. The valence-band top is the perfect cell's highest level, moved by r²SCAN's step from its k-point to the true top, and the gap of 2.2 eV is HSE06's by our DFT code.", "Where Co has a partly filled d or f shell, its levels are less sure, since its structures and spins come from semilocal functionals, and a hybrid too can misplace such a shell.", "Only the nearest neighbours are listed, so longer bonds may be left out.", "The remaining notes are on the crystal's structure and ground state.", "A crystal with this formula and space group has been made, but this one began from another, predicted structure, and needn't have the same arrangement of atoms.", "The gap in r²SCAN+rVV10 is typically 20 to 30% too narrow, by our tests."], "structure": {"cell": {"a": 4.139, "c": 20.245}, "sites": [["Cd", "2a", 0, 0, 0], ["Cd", "2b", "1/3", "2/3", 0.1665], ["Cd", "2b", "1/3", "2/3", 0.8332], ["S", "2a", 0, 0, 0.1252], ["S", "2b", "1/3", "2/3", 0.2917], ["S", "2b", "1/3", "2/3", 0.9584]], "relaxed_in": "r²SCAN+rVV10", "starting_structure": "a calculated one from the Alexandria database"}, "values": {"host_band_gap_eV": 2.17, "stable_charges": [0], "transition_levels": []}, "ground_state": {"method": "r²SCAN+rVV10", "program": "our DFT code", "energy_above_hull_meV_per_atom": 0, "magnetic_order": "none"}, "notes_on_the_results": {"notes": ["The defect is neutral at every Fermi level, with no level found in the gap. No positive state was found to be stable in the gap (though the crossing (+1/0) lies only 0.36 eV inside the valence band). No negative state was found to be stable in the gap.", "Counting from the valence-band top, the study from r²SCAN+rVV10's energies, in the same gap, has (+1/0) at 0.23 eV.", "At a charge of 0, with three unpaired electrons and 93% of the atoms' spin on one Co, it has 4 S at 2.31 Å, where Cd had 4 S at 2.53 Å.", "In HSE06 some of the charge is in a band at a charge of +3, so that state is left out."]}, "run_times": {"this_property": ["Our DFT code, r²SCAN single point, 2 runs (12 atoms): 14 s (72 k-points) and 17 s (162 k-points) on 4 vCPUs (Intel Xeon).", "Our DFT code, r²SCAN single point with band energies, 2 runs (12 atoms, 72 k-points): 14 s (bands at 3 k-points) and 25 s (bands at 32 k-points) on 4 vCPUs (Intel Xeon).", "Our DFT code, HSE06 single point (12 atoms, 72 k-points): 48 s on 16 vCPUs (AMD EPYC).", "Our DFT code, r²SCAN single point with band energies (12 atoms, 98 k-points, bands at 4 k-points): 17 s on 4 vCPUs (AMD EPYC).", "Our DFT code, r²SCAN DFPT Γ-point phonons, permittivity and Born charges with their ground state (12 atoms, 98 k-points, 200-point k-mesh for the density and further k-points of its own for the field's response): 59 s on 16 vCPUs (AMD EPYC).", "pydefect, finite-size charge corrections, 31 runs: 2 to 4 s each on 4 vCPUs, summing to 71 s.", "Its runs, timed or not, include those on the perfect crystal, and the semilocal search for the defect's structures."]}}